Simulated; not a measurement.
{"formula": "LiAc2TcO6", "space_group": "P2_1/c", "property": "orbital make-up of the electronic states", "method": {"name": "r²SCAN, with Löwdin's projections of the states", "program": "our DFT code", "known_error": "In our tests on 61 crystals, our DFT code and VASP agreed within 0.05 eV on a centre and 1 point on a share nine times in ten, but another choice of orbitals often changes a share by 10 to 60% of itself, and typically moves a centre by 0.1 eV, or by 0.3 for an early metal's d and 0.7 for a metal's p."}, "notes": ["Our DFT code projects the states on free atoms' orbitals, made orthogonal by Löwdin's method, and our own script averages over energy, so counts and shares are approximate.", "A shell's centre is the mean energy of the middle 80% of its filled states, over all its element's atoms, and its marks are the means around their 10% and 90% points. Its count includes its share of the bonds, so a formally empty shell has one too.", "What a shell has below the lowest energy that is counted, as in the 2s bands of N, O and F, is left out, so its count can be short.", "Energies are from the valence-band top, and states are counted down to −12 eV. A shell may have gaps between its marks, so its centre is a mean and needn't be a level. Weight in a distant band can pull a mark far out, and the centre too.", "The shares of the highest filled and the lowest empty state are means over any states that are degenerate with them. Those within 0.3 eV can differ, since a flatter band nearby can outweigh that state.", "The rest of the states lies in shells that aren't named, such as most elements' outer s, or in no orbital, as between the atoms. Most metals' empty p shells aren't projected on, so their neighbours' counts and shares take in part of that weight.", "The d shell of Ac is wide enough to take in part of the neighbours' states, so its weight in the filled states can be too high.", "The f shell of Ac is empty in the free atom, so its count is mixed in from other states, and its weight in the filled states depends much on the projection.", "The values leave out spin–orbit coupling.", "The remaining notes are on the crystal's structure and ground state.", "r²SCAN can choose the wrong magnetic order, or give one to a crystal that really has none."], "caution": "The crystal's structure or ground state is in some doubt; see the notes after the results.", "values": {"filled_shells": {"Ac 6d": {"electrons_per_atom": 1.0, "centre_eV": -4.01, "lower_mark_eV": -5.9, "upper_mark_eV": -2.0}, "Ac 5f": {"electrons_per_atom": 0.4, "centre_eV": -3.51, "lower_mark_eV": -5.6, "upper_mark_eV": -2.0}, "Tc 4d": {"electrons_per_atom": 4.5, "centre_eV": -4.41, "lower_mark_eV": -6.2, "upper_mark_eV": -0.1}, "O 2p": {"electrons_per_atom": 4.8, "centre_eV": -3.45, "lower_mark_eV": -5.7, "upper_mark_eV": -2.0}}, "shares_within_0.3_eV_of_the_valence_band_top_percent": {"Tc 4d": 54, "O 2p": 38, "Ac 6d": 5, "Ac 5f": 1, "the rest": 2}, "shares_within_0.3_eV_of_the_conduction_band_bottom_percent": {"Tc 4d": 57, "O 2p": 35, "Ac 6d": 4, "Ac 5f": 1, "the rest": 2}, "shares_of_the_highest_filled_state_percent": {"Tc 4d": 50, "O 2p": 44, "Ac 6d": 2, "Ac 5f": 1, "the rest": 2}, "shares_of_the_lowest_empty_state_percent": {"Tc 4d": 59, "O 2p": 32, "Ac 6d": 5, "Ac 5f": 1, "the rest": 3}}, "structure": {"cell": {"a": 5.738, "b": 5.644, "c": 9.768, "beta": 126.15}, "sites": [["Li", "2a", 0, 0, 0], ["Ac", "4e", 0.2525, 0.0132, 0.7485], ["Tc", "2d", 0.5, 0, 0.5], ["O", "4e", 0.1984, 0.002, 0.2594], ["O", "4e", 0.2758, 0.7305, 0.035], ["O", "4e", 0.3065, 0.2463, 0.0311]], "relaxed_in": "r²SCAN", "starting_structure": "a calculated one from the Alexandria database"}, "ground_state": {"method": "r²SCAN", "program": "our DFT code", "energy_above_hull_meV_per_atom": 0, "magnetic_order": "antiferromagnetic"}, "notes_on_the_results": {"notes": ["The remaining notes are on the crystal's structure and ground state.", "In its magnetic order, a distortion shifts atoms by up to 0.01 Å, which is averaged out in the structure that is given.", "The ground state's band edges weren't searched for again with spin–orbit coupling, so its gap with that may be too wide.", "Without a U, the gap in r²SCAN of a compound with moments on an open d shell can be several times too narrow."]}, "run_times": {"this_property": ["Our DFT code, r²SCAN single point with density of states (40 atoms, 4×4×4 k-mesh, 7×7×7 k-mesh for the density of states, spin-polarised): 6.6 min on 16 vCPUs (Intel Xeon)."]}}